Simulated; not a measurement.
{"formula": "Ru2AgZn9", "space_group": "P4/mmm", "property": "plasma frequency and Fermi velocity", "method": {"name": "r²SCAN", "program": "The DFT code and BoltzTraP2 26.3.1", "known_error": "In our tests on 28 metals, its plasma frequencies missed the measured ones by 13% in the median and were mostly too high, most of all in the magnets Fe and FeSn, at 1.7 and 2.6 times the measured."}, "notes": ["BoltzTraP2 interpolated the bands from 767 irreducible k-points. The sums over the Fermi surface are at 300 K, without spin–orbit coupling. The plasma frequency is Drude's, unscreened. All electrons are taken to have one mean free path λ, which isn't calculated. Correlations that make electrons heavier are left out."], "values": {"plasma_frequency_eV": 4.16, "rms_fermi_velocity_1e5_m_per_s": 5.32, "resistivity_times_mean_free_path_1e-16_ohm_m2": 16.3, "lowest_plasma_frequency_eV": 3.32, "highest_plasma_frequency_eV": 4.52, "resistivity_times_mean_free_path_along_best_axis_1e-16_ohm_m2": 13.9, "resistivity_times_mean_free_path_along_worst_axis_1e-16_ohm_m2": 24.5}, "structure": {"cell": {"a": 3.785, "c": 11.627}, "sites": [["Ru", "2g", 0, 0, 0.3458], ["Ag", "1a", 0, 0, 0], ["Zn", "1c", 0.5, 0.5, 0], ["Zn", "2e", 0, 0.5, 0.5], ["Zn", "2h", 0.5, 0.5, 0.3344], ["Zn", "4i", 0, 0.5, 0.178]], "relaxed_in": "r²SCAN", "starting_structure": "a calculated one from the Alexandria database"}, "ground_state": {"method": "r²SCAN", "program": "dft", "energy_above_hull_meV_per_atom": 41, "magnetic_order": "none"}, "notes_on_the_results": {"notes": ["The plasma frequency is 4.52 eV in the ab plane and 3.32 along c, with a root mean square of 4.16. On their own k-mesh, these sums have 0.33 states per eV and atom at the Fermi level.", "The resistivity times λ is 13.9 × 10⁻¹⁶ Ω m² in the ab plane and 24.5 along c, with a harmonic mean of 16.3."]}, "run_times": {"this_property": ["r²SCAN single point with band energies (12 atoms, 256 k-points, bands at 56 k-points): 18 s on 4 vCPUs (AMD EPYC).", "r²SCAN single point with band energies, 6 runs (12 atoms, 256 k-points): from 11 s (bands at 126 k-points) to 27 s (bands at 767 k-points) on 16 vCPUs (AMD EPYC), summing to 1.9 min.", "BoltzTraP2, band interpolation and Boltzmann transport, 4 runs (12 atoms): from 5 s (7 bands, 56 irreducible k-points) to 9 s (8 bands, 767 irreducible k-points) on 4 vCPUs (Intel Xeon), summing to 25 s.", "Together these used 33 vCPU-minutes."]}}